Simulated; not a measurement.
{"formula": "LiCuAu2", "space_group": "P4/mmm", "property": "band gap", "method": {"name": "HSE06, without phonons or spin–orbit coupling", "program": "dft", "known_error": "In our tests HSE06 closed several narrow gaps, of up to 0.3 eV, and an optical one of 0.75 eV. A zero can also be false where the real crystal has a lower symmetry."}, "structure": {"cell": {"a": 4.108, "c": 3.439}, "sites": [["Li", "1a", 0, 0, 0], ["Cu", "1c", 0.5, 0.5, 0], ["Au", "2e", 0, 0.5, 0.5]], "relaxed_in": "r²SCAN", "starting_structure": "a calculated one from the Alexandria database"}, "values": {"band_gap_eV": 0.0, "band_gap_with_spin_orbit_eV": null}, "ground_state": {"method": "r²SCAN", "program": "dft", "energy_above_hull_meV_per_atom": 0, "band_gap_eV": 0.0, "band_gap_with_spin_orbit_eV": 0.0, "magnetic_order": "none"}, "notes_on_the_results": {"notes": ["HSE06 with spin–orbit coupling wasn't run, since so plain a metal would have no gap with it either."]}, "run_times": {"this_property": ["HSE06 single point with band energies (4 atoms, 250 k-points, bands at 8 k-points): 18 s on 16 vCPUs (Intel Xeon)."]}}